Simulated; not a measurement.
{"formula": "V3Ge", "space_group": "Pm-3n", "property": "a structure, formation energy and energy above competing phases from up to four learned potentials", "method": {"name": "a look by learned potentials, starting from the crystal as relaxed in r²SCAN", "program": "UPET 0.3.1; MACE 0.3.16; ASE 3.30", "run_in": "the learned potential PET-OMATPES", "as_run": ["Learned potentials relaxed the crystal again, with its symmetry kept, so the structure and all values here come from their relaxations and not from DFT's. They give no moments and no gap. This is PET-OMATPES's structure."], "in_general": "Up to four learned potentials, and not DFT, relax the crystal, its elements and its likeliest competing phases: PET-MAD 1.6 and PET-OMATPES, which learned r²SCAN, and PET-OMat and MACE-MPA-0, which learned PBE. The first that suits it gives the values. None has dispersion or tells magnetic orders apart. For nine in ten dense, nonmagnetic crystals, volume was within 1% of r²SCAN's, and energy above competing phases within 25 meV per atom. ASE relaxes each structure, and our own scripts compare their energies. A gas is taken as a solid, with a fixed correction to r²SCAN's gas in the potentials that learned that functional."}, "notes": ["potential | learned from | space group | volume (Å³ per atom) | formation energy (eV per atom) | height above the lowest mixture (meV per atom)", "Fixed settings of the potentials' relaxations of a crystal and its competing phases, unless a run says otherwise: BFGS moves the atoms and the cell together, in steps of up to 0.15 Å, until the forces are under 0.003 eV/Å or ten energies in a row lie within 0.04 meV per atom. It stops after 300 steps, or fewer in a cell of over 20 atoms, and has then settled only if its energy moved by under 2 meV per atom in the last fifth of those steps."], "caution": "Some of these results are doubtful; see the notes after them.", "structure": {"cell": {"a": 4.735}, "sites": [["V", "6c", 0.25, 0, 0.5], ["Ge", "2a", 0, 0, 0]], "relaxed_in": "r²SCAN", "starting_structure": "a measured one from the Crystallography Open Database"}, "values": {"volume_in_a_learned_potential_at_its_own_relaxed_structure_in_Å³_per_atom": 13.3, "formation_energy_in_a_learned_potential_at_its_own_relaxed_structures_in_eV_per_atom": -0.374, "energy_above_competing_phases_in_a_learned_potential_at_its_own_relaxed_structures_in_meV_per_atom": -60}, "notes_on_the_results": {"notes": ["Learned potentials relaxed the crystal again, with its symmetry kept, so the structure and all values here come from their relaxations and not from DFT's. They give no moments and no gap. This is PET-OMATPES's structure.", "Relaxed V₃Ge: space group Pm-3n, 8 atoms in the primitive cell, 13.30 Å³ per atom, 7.03 g/cm³", "{\"group\": \"Pm-3n\", \"cell\": {\"a\": 4.739}, \"sites\": [[\"V\", \"6c\", 0.25, 0, 0.5], [\"Ge\", \"2a\", 0, 0, 0]]}", "Neighbours: V has 10 V (2 at 2.37 and 8 at 2.90 Å) and 4 Ge at 2.65 Å. Ge has 12 V at 2.65 Å [icosahedron].", "PET-OMATPES | r²SCAN | Pm-3n | 13.30 | −0.374 | −60", "PET-OMat | PBE | Pm-3n | 13.51 | −0.331 | −64", "MACE-MPA-0 | PBE | Pm-3n | 13.14 | −0.327 | −71", "Each potential's energies are on its own scale. It relaxed the elements too, and the listed phases that were likeliest to compete: 5 compounds of other formulas. In PET-OMATPES the energy above these competing phases is −60 meV per atom, which is the height above the mixture.", "PET-MAD is left out, since it learned from calculations without spin. Given the above, the following numbers count as no result, and can be far off. PET-MAD gave a volume of 13.33 Å³ per atom, a formation energy of −0.379 eV per atom and a height of −80 meV per atom above the lowest mixture.", "In PET-OMATPES and PET-MAD, the lowest mixture is 60% V₅Ge (from Alexandria, space group Cmmm) and 40% V₅Ge₃ (from the Materials Project, space group I4/mcm), by atoms. In PET-OMat and MACE-MPA-0, it is 50% V₅Ge₃ (from the Materials Project, space group I4/mcm) and 50% V₇Ge (structure by analogy, space group Pm-3), by atoms.", "Relaxing the crystal took 3 steps in PET-OMATPES (from PET-OMat's result), 3 steps in PET-OMat and 2 steps in MACE-MPA-0."]}, "run_times": {"this_calculation": ["The learned potentials MACE-MPA-0, PET-MAD, PET-OMat and PET-OMATPES, relaxation in each, 10 runs: from 16 s (8 atoms) to 28 s (16 atoms) on 4 vCPUs (AMD EPYC), summing to 3.8 min."]}}